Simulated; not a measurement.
{"formula": "Mg6Ag3Ga", "space_group": "P2_1/m", "property": "plasma frequency and Fermi velocity", "method": {"name": "r²SCAN", "program": "The DFT code and BoltzTraP2 26.3.1", "known_error": "In our tests on 28 metals, its plasma frequencies missed the measured ones by 13% in the median and were mostly too high, most of all in the magnets Fe and FeSn, at 1.7 and 2.6 times the measured."}, "notes": ["BoltzTraP2 interpolated the bands from 8658 irreducible k-points. The sums over the Fermi surface are at 300 K, without spin–orbit coupling. The plasma frequency is Drude's, unscreened. All electrons are taken to have one mean free path λ, which isn't calculated. Correlations that make electrons heavier are left out."], "values": {"plasma_frequency_eV": 5.56, "rms_fermi_velocity_1e5_m_per_s": 8.88, "resistivity_times_mean_free_path_1e-16_ohm_m2": 14.9, "lowest_plasma_frequency_eV": 5.33, "highest_plasma_frequency_eV": 5.71, "resistivity_times_mean_free_path_along_best_axis_1e-16_ohm_m2": 14.0, "resistivity_times_mean_free_path_along_worst_axis_1e-16_ohm_m2": 16.2}, "structure": {"cell": {"a": 8.195, "b": 4.741, "c": 10.074, "beta": 106.3}, "sites": [["Mg", "2e", 0.0379, 0.25, 0.404], ["Mg", "2e", 0.253, 0.25, 0.9892], ["Mg", "2e", 0.347, 0.25, 0.2969], ["Mg", "2e", 0.4356, 0.25, 0.5998], ["Mg", "2e", 0.6584, 0.25, 0.1955], ["Mg", "2e", 0.8679, 0.25, 0.8045], ["Ag", "2e", 0.1477, 0.25, 0.6971], ["Ag", "2e", 0.7393, 0.25, 0.5077], ["Ag", "2e", 0.9607, 0.25, 0.1029], ["Ga", "2e", 0.5613, 0.25, 0.8892]], "relaxed_in": "r²SCAN", "starting_structure": "a calculated one from the Alexandria database"}, "ground_state": {"method": "r²SCAN", "program": "dft", "energy_above_hull_meV_per_atom": 27, "magnetic_order": "none"}, "notes_on_the_results": {"notes": ["The plasma frequency is 5.71 eV along b, 5.62 at 7° from the normal to the bc plane and 5.33 at 7° from c, with a root mean square of 5.56. On their own k-mesh, these sums have 0.28 states per eV and atom at the Fermi level.", "The resistivity times λ is 14.0 × 10⁻¹⁶ Ω m² along b, 14.7 normal to the bc plane and 16.2 along c, with a harmonic mean of 14.9."]}, "run_times": {"this_property": ["r²SCAN single point with band energies, 25 runs (20 atoms, 120 k-points): from 17 s (bands at 63 k-points) to 77 s (bands at 787 k-points) on 16 vCPUs, summing to 21 min.", "BoltzTraP2, band interpolation and Boltzmann transport, 5 runs (20 atoms): from 6 s (9 bands, 63 irreducible k-points) to 67 s (10 bands, 3,052 irreducible k-points) on 4 vCPUs (AMD EPYC), summing to 1.8 min.", "BoltzTraP2, band interpolation and Boltzmann transport (20 atoms, 10 bands, 8,658 irreducible k-points): 5.0 min on 32 vCPUs (AMD EPYC).", "Together these used 8.4 vCPU-hours."]}}